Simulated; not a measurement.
{"formula": "CaBi2PdO6", "space_group": "R3", "property": "Seebeck coefficient against doping and temperature", "of": {"carriers": "electrons"}, "method": {"name": "Boltzmann equation at a constant relaxation time, on HSE06's bands with spin–orbit coupling, as our own script fitted them to its levels and r²SCAN's", "program": "The DFT code and BoltzTraP2 26.3.1", "known_error": "In our only tests with gaps over 1 eV in r²SCAN, on three oxides and TiCoSb, whose gaps reach 2.2 eV, it fell short of all 14 measured coefficients, typically by a third."}, "notes": ["BoltzTraP2 interpolated the bands from 163 k-points that symmetry leaves distinct, and misses further points near the edges by about 1 meV.", "Each mass is that of one parabolic band with as many electrons and the same conductivity or Seebeck coefficient.", "The values without an axis are for grains of all orientations side by side.", "While one sign of carrier conducts, the coefficient depends on how the relaxation time changes with energy, and not on its length. The second set of values has scattering in proportion to the density of states, which in doped crystals missed measurements by more, nearly always falling short, and sometimes had the wrong sign.", "The highest power factor is sought among the dopings of 10¹⁷ to 10²¹ per cm³ that give the coefficient the carriers' own sign, and leave the Fermi level within 0.5 eV of the gap.", "Doping only moves the Fermi level in the static crystal's bands, which is crude at 10²¹ per cm³. Phonon drag and polarons are left out, and whether the crystal can be so doped or so heated isn't calculated.", "The remaining notes are on the crystal's structure and ground state.", "In our tests on compounds of Rh, Ir, Pd, Pt or Au with oxygen or a halogen, the gap in r²SCAN was typically 30 to 50% narrower than HSE06's, which may itself be too wide."], "values": {"net_doping_per_cm3": [1e+18, 1e+19, 1e+20, 1e+21], "seebeck_coefficient_microvolt_per_K": {"300 K": [-580, -383, -195, -62], "600 K": [-673, -475, -280, -110], "900 K": [-722, -524, -327, -141]}, "seebeck_coefficient_with_scattering_by_density_of_states_microvolt_per_K": {"300 K": [-523, -326, -143, -20], "600 K": [-611, -413, -219, -57], "900 K": [-663, -465, -269, -90]}, "seebeck_coefficient_by_axis_microvolt_per_K": {"a": {"300 K": [-581, -384, -196, -62], "600 K": [-674, -476, -281, -110], "900 K": [-722, -524, -327, -141]}, "c": {"300 K": [-579, -382, -194, -60], "600 K": [-672, -474, -279, -109], "900 K": [-722, -524, -327, -142]}}, "conductivity_over_relaxation_time_1e18_per_ohm_m_s": {"300 K": [0.027, 0.27, 2.7, 22], "600 K": [0.024, 0.24, 2.3, 19], "900 K": [0.02, 0.2, 2.0, 17]}, "conductivity_over_relaxation_time_by_axis_1e18_per_ohm_m_s": {"a": {"300 K": [0.029, 0.29, 2.8, 23], "600 K": [0.025, 0.25, 2.4, 20], "900 K": [0.021, 0.21, 2.1, 18]}, "c": {"300 K": [0.025, 0.25, 2.4, 19], "600 K": [0.021, 0.21, 2.1, 17], "900 K": [0.018, 0.18, 1.7, 15]}}, "fermi_level_above_the_conduction_band_bottom_eV": {"300 K": [-0.11, -0.05, 0.02, 0.16], "600 K": [-0.28, -0.16, -0.03, 0.14], "900 K": [-0.47, -0.3, -0.11, 0.1]}, "conductivity_mass_in_electron_masses": {"300 K": [1.0, 1.0, 1.1, 1.3], "600 K": [1.2, 1.2, 1.2, 1.5], "900 K": [1.4, 1.4, 1.4, 1.7]}, "seebeck_mass_in_electron_masses": {"300 K": [2.0, 2.0, 2.0, 2.1], "600 K": [2.0, 2.0, 2.0, 2.0], "900 K": [2.0, 2.0, 2.0, 1.9]}, "highest_power_factor_over_relaxation_time_1e10_W_per_m_K2_s": {"300 K": 11, "600 K": 26, "900 K": 35}, "doping_at_that_power_factor_per_cm3": {"300 K": 2e+20, "600 K": 5e+20, "900 K": 6e+20}, "seebeck_coefficient_at_that_power_factor_microvolt_per_K": {"300 K": -136, "600 K": -158, "900 K": -177}, "gap_of_these_bands_eV": 2.23}, "structure": {"cell": {"a": 5.8, "c": 14.47}, "sites": [["Ca", "3a", 0, 0, 0], ["Bi", "3a", 0, 0, 0.2189], ["Bi", "3a", 0, 0, 0.7254], ["Pd", "3a", 0, 0, 0.5151], ["O", "9b", 0.0062, 0.4121, 0.7779], ["O", "9b", 0.0457, 0.7636, 0.602]], "relaxed_in": "r²SCAN", "starting_structure": "a calculated one from the Alexandria database"}, "ground_state": {"method": "r²SCAN", "program": "dft", "energy_above_hull_meV_per_atom": 58, "magnetic_order": "none"}, "notes_on_the_results": {"notes": ["The bands are r²SCAN's, corrected by a fit to HSE06's own levels at 48 k-points. Near the edges the fit misses a point that is left out of it by about 4 meV, on average.", "The bands have a gap of 2.23 eV, against a gap of 1.31 eV in r²SCAN with spin–orbit coupling.", "Within 0.3 eV of their bottom, the conduction bands have minima at the zone-boundary point k = (0, 0.5, 1) (3 valleys). Here k is in the reciprocal axes of the conventional cell. Valleys with a barrier of under 15 meV between them count as one."]}, "run_times": {"this_property": ["r²SCAN+SOC single point with band energies, 2 runs (10 atoms, 4×4×4 k-mesh): 15 s (bands at 56 k-points) and 57 s (bands at 140 k-points) on 16 vCPUs (Intel Xeon).", "r²SCAN+SOC single point with band energies, 3 runs (10 atoms, 4×4×4 k-mesh): from 20 s (bands at 4 k-points) to 25 s (bands at 6 k-points) on 4 vCPUs (Intel Xeon), summing to 66 s.", "Gaussian-process model of a hybrid's correction to the bands, 3 runs: 2 s each on 4 vCPUs (AMD EPYC), summing to 6 s.", "HSE06+SOC single point with band energies, 2 runs (10 atoms, 3×3×3 k-mesh, light settings): 3.4 min (bands at 19 k-points) and 4.7 min (bands at 23 k-points) on 16 vCPUs (Intel Xeon).", "BoltzTraP2, band interpolation and Boltzmann transport (10 atoms, 8 bands, 163 irreducible k-points): 9 s on 4 vCPUs (AMD EPYC).", "BoltzTraP2, band interpolation and search for valleys (10 atoms, 8 bands, 163 irreducible k-points): 4 s on 4 vCPUs (AMD EPYC).", "Together these used 2.6 vCPU-hours."]}}